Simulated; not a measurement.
{"formula": "CePrSbO2", "space_group": "I4mm", "property": "relaxed structure and formation energy", "method": {"name": "r²SCAN", "program": "our DFT code", "known_error": "On compounds of trivalent lanthanides with 4f in the core in our tests, it missed measured volumes by 1.5% and five formation enthalpies by 0.1 eV per atom on average. Its competing phases and elements may have used any of our builds. Put on one zero, their energies agreed within 0.13 meV per atom in nine of ten, but about one magnetic run in fifty ended in another state."}, "notes": ["A learned potential took the relaxation's first steps, and DFT finished it. No distortion of lower symmetry was looked for, except any that an order of spins or orbitals brings, so the crystal may be unstable against one.", "The values with spin–orbit coupling rest on a further run, with no atom moved and the spins started along c. All the others leave it out. The coupling's change in the states at the Fermi level is from a coarse mesh of k-points, which in our tests left it up to 0.06 per eV per atom off.", "The hull is built from a list of measured and predicted phases of these elements, in the same method. Most of those were relaxed by a learned potential and then loosely by DFT, which in a few left the potential's cell as it was.", "The states at the Fermi level are averaged over about 0.1 eV.", "The formation energy is relative to fcc Ce, double hcp Pr, rhombohedral Sb and O₂ molecules.", "Our list of phases has no other structure of this formula, so none was compared.", "Pr is calculated as trivalent, with its 4f electrons held in the core, so their moment and levels are left out. Its PAW file is pslibrary's, regenerated with an added f projector that was set by agreement with VASP.", "Without a U, r²SCAN can turn an insulating oxide or halide with moments into a metal.", "Its values with spin–orbit coupling are our DFT code's without it, plus the changes that VASP finds in r²SCAN, since our DFT code can't add it with our PAW files that hold 4f electrons in the core.", "r²SCAN can give a metal moments that are too large, or that the real one lacks, and can choose the wrong order.", "The moment on Ce is the spin alone, without the orbital moment, which opposes the spin and is usually larger."], "caution": "Some of these results are doubtful; see the notes after them.", "structure": {"cell": {"a": 4.011, "c": 13.291}, "sites": [["Ce", "2a", 0, 0, 0], ["Pr", "2a", 0, 0, 0.3179], ["Sb", "2a", 0, 0, 0.6589], ["O", "4b", 0, 0.5, 0.415]], "relaxed_in": "r²SCAN", "before_relaxation": {"source": "a calculated one from the Alexandria database", "space_group": "I4mm", "cell": {"a": 4.011, "c": 13.156}, "sites": [["Ce", "2a", 0, 0, 0], ["Pr", "2a", 0, 0, 0.3152], ["Sb", "2a", 0, 0, 0.6565], ["O", "4b", 0, 0.5, 0.4143]]}}, "values": {"formation_energy_eV_per_atom": -2.881, "energy_above_hull_meV_per_atom": 0, "band_gap_eV": 0.0, "states_at_fermi_level_per_eV_per_atom": 0.51, "unenhanced_sommerfeld_coefficient_mJ_per_K2_per_mol_of_atoms": 1.2, "density_g_per_cm3": 6.75, "volume_Å3_per_atom": 21.38, "magnetic_order_without_the_4f_moments_of_Pr": "antiferromagnetic", "kind_of_order_is_decided_in_this_method": true, "net_moment_without_the_4f_moments_of_Pr_μB_per_formula_unit": 0.0, "formation_energy_with_spin_orbit_eV_per_atom": -2.877, "band_gap_with_spin_orbit_eV": 0.0, "states_at_fermi_level_with_spin_orbit_per_eV_per_atom": 0.52, "dimensions_of_bonding": 3, "is_polar": true, "nearest_neighbours_Å": {"Ce–O": 2.3, "Pr–O": 2.38, "Ce–Sb": 3.54}, "neighbours": {"Ce": "4 O at 2.30 Å, 4 Sb at 3.54 Å and 4 Pr at 3.73 Å", "Pr": "4 O at 2.38 Å, 4 Sb at 3.54 Å and 4 Ce at 3.73 Å", "Sb": "4 Ce at 3.54 Å and 4 Pr at 3.54 Å", "O": "2 Ce at 2.30 Å and 2 Pr at 2.38 Å"}, "lowest_mixture_of_other_formulas": [{"formula": "Ce2SbO2", "space_group": "I4/mmm", "share_of_atoms": 0.5, "formation_energy_eV_per_atom": -2.926, "structure_is_from": "the Materials Project"}, {"formula": "Pr2SbO2", "space_group": "I4/mmm", "share_of_atoms": 0.5, "formation_energy_eV_per_atom": -2.804, "structure_is_by_analogy": true}], "energy_above_that_mixture_meV_per_atom": -16}, "notes_on_the_results": {"notes": ["Through its 4 O, Ce shares edges with 4 Pr, and corners with 4 Ce (Ce–O–Ce 121°). Through its 4 O, Pr shares edges with 4 Ce, and corners with 4 Pr (Pr–O–Pr 115°). That count leaves out Sb.", "Holding 4f in the core leaves false steps in formation energy from one lanthanide to the next. In our tests against measurement, and relative to La₂O₃, the sesquioxides in plain r²SCAN are bound too weakly by 0.4 eV for each Pr, 0.25 for Nd and 0.1 for Sm, and too strongly by up to 0.1 for Tb to Er and 0.2 for Tm. Gd's and Lu's, with 4f in the valence, are 0.15 and 0.2 too weak on that scale. The steps are smaller in alloys. The energy above the hull mostly cancels these steps. r²SCAN leaves the 4f electron of trivalent Ce at the Fermi level, which can make an insulator a metal. A partly filled 4f shell has several states in r²SCAN, and a calculation can end in one that is up to 0.1 eV per atom above the lowest. A frozen 4f shell overstates the lanthanides' contraction.", "In its magnetic order, a distortion strains the crystal by up to 0.5%, which is averaged out in the structure that is given."]}, "run_times": {"relaxation_and_ground_state": ["The learned potential PET-OMat, first guess at the structure, which DFT may not use (5 atoms): 9 s on 4 vCPUs (AMD EPYC).", "Our DFT code, r²SCAN single point, 14 runs: from 11 s (5 atoms, 400 k-points, spin-polarised, light settings) to 60 s (5 atoms, 800 k-points, spin-polarised) on 4 vCPUs (Intel Xeon), summing to 5.8 min.", "Our DFT code, r²SCAN single point, 3 runs (10 atoms, spin-polarised): from 21 s (288 k-points, light settings) to 39 s (400 k-points) on 16 vCPUs (Intel Xeon), summing to 81 s.", "Our DFT code, r²SCAN relaxation (5 atoms, 400 k-points, spin-polarised, 7 steps): 38 s on 4 vCPUs (Intel Xeon).", "Our DFT code, r²SCAN relaxation, 2 runs (spin-polarised, 6 steps): 25 s (5 atoms, 800 k-points) and 52 s (10 atoms, 400 k-points) on 16 vCPUs (Intel Xeon).", "Our DFT code, r²SCAN single point with band energies (10 atoms, 400 k-points, bands at 282 k-points, spin-polarised): 3.4 min on 16 vCPUs (Intel Xeon)."]}}